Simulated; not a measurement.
{"formula": "CuHg(SeO3)2", "space_group": "P2_1/c", "property": "relaxed structure and ground state", "method": {"name": "HSEsol", "program": "dft", "in_general": "The crystal is relaxed with density functional theory in a plane-wave PAW code, using HSEsol, a hybrid of PBEsol with a quarter of exact exchange at short range, with spin. DFT starts from a learned potential's guess (PET-MAD or PET-OMat) where that lies near the starting structure, and from the starting structure too where the guess goes far. A few collinear magnetic orders are tried wherever a moment survives, and the relaxation keeps the starting symmetry unless such an order lowers it. All this is at 0 K, for perfectly ordered crystals, without zero-point energy, spin–orbit coupling, a Hubbard U or long-range dispersion forces. Here r²SCAN relaxes each crystal first and searches its magnetic orders. HSEsol then relaxes it again on a coarser k-mesh, and its energy is corrected to the usual mesh by the change that r²SCAN shows between the two. In HSE06, where we tested it, that leaves an error of about 2 meV per atom in an insulator, and up to 20 in a metal. Where both functionals give a crystal no moments and a gap of over 0.15 eV, and r²SCAN shows that the coarser mesh displaces its structure, that is corrected in the same way.", "caveats": ["HSEsol keeps HSE06's screening length, which HSE06's authors chose partly by its agreement with 13 solids' measured band gaps, and this crystal may have been among them."]}, "structure": {"cell": {"a": 7.498, "b": 10.44, "c": 7.404, "beta": 95}, "sites": [["Cu", "4e", 0.1828, 0.0839, 0.4814], ["Hg", "4e", 0.2388, 0.055, 0.0114], ["Se", "4e", 0.0681, 0.7191, 0.7433], ["Se", "4e", 0.4494, 0.6049, 0.1871], ["O", "4e", 0.0384, 0.6221, 0.9201], ["O", "4e", 0.0463, 0.6134, 0.5676], ["O", "4e", 0.134, 0.209, 0.2877], ["O", "4e", 0.2911, 0.0104, 0.7055], ["O", "4e", 0.3674, 0.0147, 0.3452], ["O", "4e", 0.4973, 0.6358, 0.4095]], "relaxed_in": "HSEsol", "starting_structure": "a measured one from the Crystallography Open Database", "before_relaxation": {"space_group": "P2_1/c", "cell": {"a": 7.583, "b": 10.367, "c": 7.413, "beta": 95.01}, "sites": [["Cu", "4e", 0.1831, 0.082, 0.4806], ["Hg", "4e", 0.2398, 0.055, 0.0091], ["Se", "4e", 0.0682, 0.7185, 0.7444], ["Se", "4e", 0.4515, 0.6086, 0.1905], ["O", "4e", 0.0391, 0.6163, 0.9184], ["O", "4e", 0.0493, 0.6152, 0.5646], ["O", "4e", 0.1355, 0.2121, 0.2869], ["O", "4e", 0.293, 0.0078, 0.7077], ["O", "4e", 0.3685, 0.0153, 0.3411], ["O", "4e", 0.4971, 0.6423, 0.4134]]}}, "values": {"volume_Å3_per_atom": 14.44, "density_g_per_cm3": 5.96, "formation_energy_eV_per_atom": -0.745, "band_gap_eV": 3.78, "least_direct_gap_eV": 3.78, "magnetic_order": "antiferromagnetic", "net_spin_moment_μB_per_formula_unit": 0.0, "largest_atomic_spin_moment_μB": 0.75}, "measured": ["Measured at an unlisted temperature: a = 7.583 Å, b = 10.367 Å, c = 7.413 Å and β = 95.01° (Cao et al., Dalton Transactions, 2015; COD 7035128). The relaxed volume is 0.5% smaller. In the measured cell, the relaxed fractional coordinates put every atom within 0.08 Å of its measured place."], "notes_on_the_results": {"notes": ["Relaxed CuHg(SeO₃)₂: space group P2_1/c, 40 atoms in the primitive cell, 14.44 Å³ per atom, 5.96 g/cm³", "Neighbours: Cu has 5 O (4 at 1.91 to 1.95 and 1 at 2.43 Å). Hg has 6 O at 2.18 to 2.77 Å [1 more O at 2.92 Å]. Se1 and Se2 have 3 O at 1.68 to 1.70 Å [SeO₃ trigonal pyramid]. O1 has 1 Se at 1.68 Å and 2 Cu at 1.91 and 2.43 Å. O2 has 1 Se at 1.70 Å and 2 Hg at 2.25 and 2.34 Å. O3 and O5 have 1 Se at 1.69 to 1.70 Å, 1 Cu at 1.92 to 1.95 Å (Se–O–Cu 120°) and 1 Hg at 2.61 to 2.77 Å. O4 has 1 Se at 1.70 Å, 1 Cu at 1.94 Å (Se–O–Cu 117°) and 1 Hg at 2.38 Å. O6 has 1 Se at 1.69 Å and 1 Hg at 2.18 Å (Se–O–Hg 107°). The shortest Cu–Cu distance is 3.28 Å, Cu–Hg 3.55 Å and Hg–Hg 3.75 Å.", "Formation energy: −0.745 eV per atom, from fcc Cu (space group Fm-3m), solid Hg (space group R-3m), trigonal Se (space group P3_121) and O₂ molecules.", "Magnetism: undecided, since HSEsol can't rank its best parallel and opposed orders. The results here are for the one that is antiferromagnetic, with no net moment. Spins are parallel out to 3.28 Å, and opposed in all of the Cu–Cu pairs at 5.05 Å and in none at 5.07 Å. The spins form (100) layers 2.7 to 4.7 Å apart, two up and two down. The moments within atomic spheres, whose radii are about 0.4 of each atom's shortest bond and so grow with it, are Cu ±0.75, O1 ±0.06, O3 ±0.06, O4 ±0.05, O5 ±0.06 μB. r²SCAN searched the magnetic orders from 14 collinear starts, and its best with opposed spins was then relaxed in HSEsol, as were parallel spins. In HSEsol it lies 0.8 meV per Cu below them, which is too little to rank them. The order that can't be ranked against this one has a net moment. In r²SCAN itself, the best order with opposed spins lies 1.9 meV per Cu below parallel spins.", "r²SCAN had relaxed the crystal to 14.83 Å³ per atom.", "Band gap (HSEsol): 3.78 eV, direct. That is in the zone of the magnetic cell, which is twice as large as the crystal's primitive cell and folds its bands. On this structure r²SCAN's gap is 1.75 eV, and direct."]}, "run_times": {"this_calculation": ["The learned potential PET-MAD, first guess at the structure, which DFT may not use (40 atoms): 31 s on 4 vCPUs (AMD EPYC).", "r²SCAN single point, 21 runs (spin-polarised): from 8 s (40 atoms, 12 k-points, light settings) to 1.9 min (80 atoms, 6 k-points, light settings) on 16 vCPUs, summing to 16 min.", "r²SCAN single point, 2 runs (40 atoms): 27 s (12 k-points, light settings) and 33 s (4 k-points, spin-polarised) on 4 vCPUs (Intel Xeon).", "r²SCAN relaxation (40 atoms, 16 k-points, spin-polarised, 9 steps): 29 s on 16 vCPUs (AMD EPYC).", "HSEsol single point, 2 runs (80 atoms, 2 k-points, spin-polarised): 11 to 14 min each on 32 vCPUs.", "HSEsol single point, 2 runs (40 atoms, 4 k-points, spin-polarised): 5.1 to 14 min each on 16 vCPUs.", "PBEsol+U single point, 2 runs (80 atoms, 4 k-points, spin-polarised): 16 to 24 s each on 16 vCPUs (AMD EPYC).", "PBEsol+U single point, 2 runs (40 atoms, 4 k-points, spin-polarised): 17 to 39 s each on 4 vCPUs (AMD EPYC).", "PBEsol+U search for the lowest filling of the orbitals (80 atoms, 4 k-points, spin-polarised, light settings): 1.7 min on 16 vCPUs (Intel Xeon).", "PBEsol+U search for the lowest filling of the orbitals (40 atoms, 4 k-points, spin-polarised, light settings): 3.2 min on 4 vCPUs (AMD EPYC).", "HSEsol relaxation (80 atoms, 2 k-points, spin-polarised, 7 steps): 46 min on 32 vCPUs (AMD EPYC).", "HSEsol relaxation (40 atoms, 4 k-points, spin-polarised, 7 steps): 39 min on 16 vCPUs (Intel Xeon).", "r²SCAN single point with band energies, 2 runs (80 atoms, 32 k-points, spin-polarised): 60 s (bands at 5 k-points) and 2.7 min (bands at 34 k-points) on 16 vCPUs (AMD EPYC).", "HSEsol single point with band energies (80 atoms, 4 k-points, bands at 1 k-point, spin-polarised): 67 min on 32 vCPUs (AMD EPYC).", "Together these used 94 vCPU-hours."]}}